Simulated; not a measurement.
{"formula": "BaGa2GeO6", "space_group": "C2/c", "property": "effective masses", "method": {"name": "r²SCAN without spin–orbit coupling or phonons, as the bare bands' conductivity masses, averaged over each edge's carriers at 300 K", "program": "The DFT code and BoltzTraP2 26.3.1", "known_error": "We have no test on bands as narrow as its holes', whose masses depend strongly on the functional, and whose real carriers often hop as small polarons, while in our tests the electrons' masses of 12 semiconductors were 8% off HSE06's."}, "notes": ["A carrier's mass is the harmonic mean over directions.", "The distance to the next band is the least at one k-point, among the states within 0.1 eV of the edge.", "Coordinates of k are in the reciprocal axes of the conventional cell.", "The remaining notes are on the crystal's structure and ground state.", "The gap in r²SCAN is typically 20 to 30% too narrow, by our tests."], "structure": {"cell": {"a": 11.437, "b": 9.546, "c": 6.595, "beta": 122.06}, "sites": [["Ba", "4e", 0, 0.1972, 0.25], ["Ga", "8f", 0.2046, 0.4414, 0.1339], ["Ge", "4e", 0, 0.8153, 0.25], ["O", "8f", 0.104, 0.0813, 0.6888], ["O", "8f", 0.1092, 0.2759, 0.0106], ["O", "8f", 0.1722, 0.445, 0.3846]], "relaxed_in": "r²SCAN", "starting_structure": "a calculated one from the Alexandria database"}, "values": {"electron_mass_mₑ": 0.39, "electron_masses_by_direction_mₑ": {"at 4° from c": 0.33, "across that direction": 0.42}, "electron_density_of_states_mass_mₑ": 0.38, "effective_density_of_conduction_states_at_300_K_per_cm3": 5.9e+18, "conduction_bottom_at": "Γ", "distance_to_the_next_conduction_band_eV": 1.93, "hole_mass_mₑ": 4.1, "hole_masses_by_direction_mₑ": {"at 2° from a": 1.8, "at 2° from the normal to the ab plane": 7.2, "along b": 24}, "hole_density_of_states_mass_mₑ": 5.2, "effective_density_of_valence_states_at_300_K_per_cm3": 3e+20, "valence_top_at": "zone-boundary point k = (1, 0, 0)", "distance_to_the_next_valence_band_eV": 0.0}, "ground_state": {"method": "r²SCAN", "program": "dft", "energy_above_hull_meV_per_atom": 102, "magnetic_order": "none"}, "run_times": {"this_property": ["r²SCAN single point with band energies, 6 runs (20 atoms, 32 k-points): from 10 s (bands at 52 k-points) to 23 s (bands at 320 k-points) on 16 vCPUs (AMD EPYC), summing to 1.7 min.", "BoltzTraP2, band interpolation and Boltzmann transport (20 atoms, 6 bands, 626 irreducible k-points): 38 s on 4 vCPUs (AMD EPYC).", "Together these used 30 vCPU-minutes."]}}